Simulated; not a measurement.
{"formula": "Y3Co2Ga4", "space_group": "C2/m", "property": "orbital make-up of the electronic states", "method": {"name": "r²SCAN, with Löwdin's projections of the states", "program": "our DFT code", "known_error": "In our tests on 61 crystals, our DFT code and VASP agreed within 0.05 eV on a centre and 1 point on a share nine times in ten, but another choice of orbitals often changes a share by 10 to 60% of itself, and typically moves a centre by 0.1 eV, or by 0.3 for an early metal's d and 0.7 for a metal's p."}, "notes": ["Our DFT code projects the states on free atoms' orbitals, made orthogonal by Löwdin's method, and our own script averages over energy, so counts and shares are approximate.", "A shell's centre is the mean energy of the middle 80% of its filled states, over all its element's atoms, and its marks are the means around their 10% and 90% points. Its count includes its share of the bonds, so a formally empty shell has one too.", "Energies are from the Fermi level, and states are counted down to −12 eV, or −17 for Y 4d, Ga 4s and Ga 4p. A shell may have gaps between its marks, so its centre is a mean and needn't be a level. Weight in a distant band can pull a mark far out, and the centre too.", "Densities of states are of both spins, and are converged to about 5%, except beside narrow peaks and in dips. Those at the Fermi level are averaged over about 0.1 eV, so beside a steep edge they take in its tail.", "The rest of the states lies in shells that aren't named, such as most elements' outer s, or in no orbital, as between the atoms. Most metals' empty p shells aren't projected on, so their neighbours' counts and shares take in part of that weight.", "The d shell of Y is wide enough to take in part of the neighbours' states, so its weight in the filled states and at the Fermi level can be too high.", "The remaining notes are on the crystal's structure and ground state.", "r²SCAN puts the magnetic metals Cr, Fe and Co too low in energy beside many of their compounds, so one that has been made can seem unstable, most of all where that element is among its competing phases.", "r²SCAN can give a metal moments that are too large, or that the real one lacks, and can choose the wrong order."], "caution": "The crystal's structure or ground state is in some doubt; see the notes after the results.", "values": {"filled_shells": {"Y 4d": {"electrons_per_atom": 2.0, "centre_eV": -2.09, "lower_mark_eV": -6.4, "upper_mark_eV": -0.3}, "Co 3d": {"electrons_per_atom": 7.8, "centre_eV": -2.08, "lower_mark_eV": -3.4, "upper_mark_eV": -0.8}, "Ga 4s": {"electrons_per_atom": 1.2, "centre_eV": -6.5, "lower_mark_eV": -8.3, "upper_mark_eV": -2.9}, "Ga 4p": {"electrons_per_atom": 2.4, "centre_eV": -2.22, "lower_mark_eV": -5.6, "upper_mark_eV": -0.5}}, "states_at_the_fermi_level_per_eV_per_atom": 0.53, "mean_states_per_eV_per_atom_in_ranges_from_the_fermi_level": {"−1.5 to 0 eV": 0.92, "−0.3 to 0 eV": 0.56, "0 to 0.3 eV": 0.48, "0 to 1.5 eV": 0.55}, "shares_at_the_fermi_level_percent": {"Y 4d": 37, "Co 3d": 28, "Ga 4p": 27, "Ga 4s": 2, "the rest": 5}, "states_at_the_fermi_level_per_eV_per_atom_of_its_element": {"Y 4d": 0.59, "Co 3d": 0.68, "Ga 4s": 0.027, "Ga 4p": 0.32}}, "structure": {"cell": {"a": 10.523, "b": 4.249, "c": 8.198, "beta": 106.82}, "sites": [["Y", "2a", 0, 0, 0], ["Y", "4i", 0.3717, 0, 0.3115], ["Co", "4i", 0.3175, 0, 0.647], ["Ga", "4i", 0.1013, 0, 0.4112], ["Ga", "4i", 0.28, 0, 0.9244]], "relaxed_in": "r²SCAN", "starting_structure": "a calculated one from the Open Quantum Materials Database"}, "ground_state": {"method": "r²SCAN", "program": "our DFT code", "energy_above_hull_meV_per_atom": 33, "magnetic_order": "antiferromagnetic"}, "notes_on_the_results": {"notes": ["Within 1.5 eV of the Fermi level the density of states, per eV and atom and averaged over about 0.1 eV, is highest (1.26) at −1.10 eV. Within 1.5 eV of the Fermi level it is lowest (0.47) at +1.10 eV.", "The remaining notes are on the crystal's structure and ground state.", "In its magnetic order, a distortion shifts atoms by up to 0.03 Å, which is averaged out in the structure that is given."]}, "run_times": {"this_property": ["Our DFT code, r²SCAN single point with density of states (18 atoms, 175 k-points, 1,053-point k-mesh for the density of states, spin-polarised): 7.9 min on 16 vCPUs (AMD EPYC)."]}}